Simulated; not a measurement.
{"formula": "BaTeSe3", "space_group": "P2_1/c", "property": "orbital make-up of the electronic states", "method": {"name": "r²SCAN+rVV10, with Löwdin's projections of the states", "program": "our DFT code", "known_error": "In our tests on 61 crystals, our DFT code and VASP agreed within 0.05 eV on a centre and 1 point on a share nine times in ten, but another choice of orbitals often changes a share by 10 to 60% of itself, and typically moves a centre by 0.1 eV, or by 0.3 for an early metal's d and 0.7 for a metal's p."}, "notes": ["Our DFT code projects the states on free atoms' orbitals, made orthogonal by Löwdin's method, and our own script averages over energy, so counts and shares are approximate.", "A shell's centre is the mean energy of the middle 80% of its filled states, over all its element's atoms, and its marks are the means around their 10% and 90% points. Its count includes its share of the bonds, so a formally empty shell has one too.", "Energies are from the Fermi level, and states are counted down to −17 eV. A shell may have gaps between its marks, so its centre is a mean and needn't be a level. Weight in a distant band can pull a mark far out, and the centre too.", "Densities of states are of both spins, and are converged to about 5%, except beside narrow peaks and in dips. Those at the Fermi level are averaged over about 0.1 eV, so beside a steep edge they take in its tail.", "The rest of the states lies in shells that aren't named, such as most elements' outer s, or in no orbital, as between the atoms. Most metals' empty p shells aren't projected on, so their neighbours' counts and shares take in part of that weight.", "The empty d shell of Ba is projected on for the shares, and not for the counts.", "The d shell of Ba is wide enough to take in part of the neighbours' states, so its weight at the Fermi level can be too high.", "These states are calculated without spin–orbit coupling, which would split Ba 5p, Se 4p and Te 5p."], "caution": "The crystal's structure or ground state is in some doubt; see the notes after the results.", "structure": {"cell": {"a": 4.718, "b": 15.308, "c": 8.34, "beta": 90.95}, "sites": [["Ba", "4e", 0.2031, 0.1725, 0.0902], ["Te", "4e", 0.2241, 0.5788, 0.8404], ["Se", "4e", 0.2159, 0.1137, 0.4892], ["Se", "4e", 0.2814, 0.7245, 0.6884], ["Se", "4e", 0.346, 0.5055, 0.3846]], "relaxed_in": "r²SCAN+rVV10", "starting_structure": "a calculated one from the Alexandria database"}, "values": {"filled_shells": {"Ba 5p": {"electrons_per_atom": 6.0, "centre_eV": -12.98, "lower_mark_eV": -13.7, "upper_mark_eV": -12.4}, "Te 5s": {"electrons_per_atom": 1.9, "centre_eV": -11.58, "lower_mark_eV": -14.6, "upper_mark_eV": -5.1}, "Te 5p": {"electrons_per_atom": 3.5, "centre_eV": null, "lower_mark_eV": null, "upper_mark_eV": -0.9}, "Se 4p": {"electrons_per_atom": 4.7, "centre_eV": -2.68, "lower_mark_eV": -5.6, "upper_mark_eV": -1.0}}, "states_at_the_fermi_level_per_eV_per_atom": 0.17, "mean_states_per_eV_per_atom_in_ranges_from_the_fermi_level": {"−1.5 to 0 eV": 0.48, "−0.3 to 0 eV": 0.26, "0 to 0.3 eV": 0.17, "0 to 1.5 eV": 0.16}, "shares_at_the_fermi_level_percent": {"Se 4p": 50, "Te 5p": 39, "Ba 5d": 4, "Te 5s": 1, "the rest": 5}, "states_at_the_fermi_level_per_eV_per_atom_of_its_element": {"Ba 5d": 0.035, "Te 5s": 0.011, "Te 5p": 0.33, "Se 4p": 0.14}}, "ground_state": {"method": "r²SCAN+rVV10", "program": "our DFT code", "energy_above_hull_meV_per_atom": 32, "magnetic_order": "none"}, "notes_on_the_results": {"notes": ["Part of Te 5p lies far down, among the s bands, which pull its lower mark down to −8.7 eV, and can pull its centre too, which comes out at −4.01 eV, so neither is given as a value.", "Within 1.5 eV of the Fermi level the density of states, per eV and atom and averaged over about 0.1 eV, is highest (1.12) at the lower end of that range. Within 1.5 eV of the Fermi level it is lowest (0.11) at +1.15 eV.", "The remaining notes are on the crystal's structure and ground state.", "Started from a learned potential's guess instead, DFT relaxes the crystal into another form, with space group Pnma and 28.75 Å³ per atom, which is 31 meV per atom lower.", "The crystal lies 32 meV per atom above another structure of this formula, one built by analogy with a form of BaTeS₃, in space group Pnma."]}, "run_times": {"this_property": ["Our DFT code, r²SCAN+rVV10 single point with density of states, 2 runs (20 atoms, 120 k-points, 560-point k-mesh for the density of states): 2.1 to 5.8 min each on 16 vCPUs.", "Of these, the runs added for the analysis of the shells (methods run: r²SCAN+rVV10) used 34 vCPU-minutes.", "Of these, the runs added for the analysis of the Fermi level (methods run: r²SCAN+rVV10) used 93 vCPU-minutes.", "A calculation may also rest on runs that weren't added for it."]}}